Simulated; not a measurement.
{"material": "Ag(111) on PbF₂(111) (fluorite structure)", "family": "metal films on oxides and halides", "design": {"metal": "Ag(111)", "substrate": "PbF2(111)"}, "interface": "Ag(111) on PbF₂(111) (fluorite structure)", "metal_structure": "fcc", "model": "A clean film on a clean face, at 0 K. It is strained to a common cell with at least six of its atoms to a layer, and never to a smaller one or a multiple of that, even where the two lattices match, so it usually meets the face at many different sites. The work of adhesion is the work to part them, or twice the metal's surface energy if that is less. The contact angle follows from it by the Young–Dupré equation.", "method": "r²SCAN+rVV10 with PAW at 450 eV, in the DFT code. The learned potential PET-MAD searched for the face's reconstruction and the film's placing, and DFT relaxed the lowest that it found, with the ceramic's lower half held and the film's outer layers rigid. There is no dipole correction. Each material's crystal and surface energy, and an insulator's band edges, were calculated once beforehand, and aren't among this design's timed runs.", "check_against_measurements": {"summary": "The work of adhesion was compared with published wetting, mostly read at second hand (Harding 1970, Ogino 1973, Li 1992, Gladkikh 2015, and others). Nearly all is of liquid drops, whose works were divided by 0.78, the median ratio of the liquids' measured tensions to the calculated surface energies. On 46 pairs, changes were 0.73 J/m² off, against 0.84 for predicting none, but changes of substrate alone were no better than predicting none, and Fe, Co and Ni on silica came out about 1 J/m² too low. So the least change is supported only for a change of metal. A single contact angle, fitted to all pairs, does better, at 0.60. Pairs that reacted in the laboratory were left out, though some are allowed here, such as Ti on MgO. The angle was not scored, and the height and the barrier are unchecked. Three pairs that were found later, on Y₂O₃ and BaTiO₃, were missed by 0.4 to 0.6 J/m², and leave those figures nearly as they are. Only 16 of the listed crystals were compared, so the rest are unchecked, as are films of Sb, Bi and compounds.", "properties": {"work of adhesion": {"bar": "missed, with an error in a change of 0.73 J/m² where at most 0.45 was allowed, and 73% of signs right where 80% were needed", "least_change_taken_as_resolved": "0.8 J/m²"}}, "failed": {"a work of adhesion's change between two substrates": "an error in a change of 0.68 J/m², against a bar of 0.45 and 0.60 for predicting no change"}}, "known_limit": "The work to part is the strained film's, while the metal's surface energy is the unstrained one. The contact angle, the cap on the work of adhesion and any interface energy therefore mix the two, and may be biased where the strain changes the film's area by over 5%, as it does in this cell. The size of that bias wasn't calculated.", "warnings": ["There is no spin–orbit coupling, which weakens the bonds of metallic bismuth, and lowers the conduction edge of a compound of lead or bismuth."], "work_of_adhesion_J_per_m2": 0.56, "work_to_part_J_per_m2": 0.56, "work_to_part_before_sides_relax_J_per_m2": 0.57, "work_to_part_by_PET_MAD_J_per_m2": 0.27, "given_back_as_sides_relax_J_per_m2": {"film": 0.0, "ceramic": 0.01}, "contact_angle_degrees": 123, "metal_surface_energy_J_per_m2": 1.24, "ceramic_surface_energy_mean_of_both_faces_J_per_m2": 0.38, "first_layer_above_highest_ceramic_atom_angstrom": 2.46, "first_layer_to_nearest_ceramic_atom": {"Ag–F": {"least_angstrom": 2.56, "mean_angstrom": 2.95, "film_atoms": 9, "film_atoms_near_the_least": 4, "near_means_within_angstrom": 0.35}, "Ag–Pb": {"least_angstrom": 3.29, "mean_angstrom": 3.54, "film_atoms": 9, "film_atoms_near_the_least": 6, "near_means_within_angstrom": 0.35}}, "in_the_top_angstrom_of_a_cell_of_the_bare_face": "1 F and 1 Pb", "area_angstrom2": 60.1, "film_principal_strains": [-0.0364, -0.0364], "angle_as_laid_between_film_shortest_in_plane_bond_and_face_shortest_repeat_degrees": 0.0, "k_mesh": [4, 4, 1], "electron_barrier_with_HSE06_edges_eV": 2.26, "ceramic_HSE06_gap_on_its_mesh_eV": 5.75, "barrier_range_over_the_middle_atoms_eV": 0.23, "barrier_definition": "The bulk's HSE06 conduction edge, lined up on the electrostatic potential at the slab's middle atoms, less the slab's r²SCAN+rVV10 Fermi level. The range is the span of those atoms' line-ups. That span is between single sites of a thin, relaxed slab, and isn't the mean's error. In 173 test designs the innermost atoms alone moved the mean by at most about 0.25 eV.", "bulk_HSE06_and_r2SCAN_edges_seconds_on_16_CPUs": 18, "crystals": ["PbF₂ is indexed in Fm-3m, with a = 5.891 Å, as DFT relaxed it. It started from the Crystallography Open Database's entry 9014557, which PET-MAD relaxed first."], "structure_relaxed_by_PET_MAD": {"cell_angstrom": [[8.331, 0.0, 0.0], [4.165, 7.215, 0.0], [0.0, 0.0, 29.057]], "elements": ["F", "F", "F", "F", "Pb", "Pb", "Pb", "Pb", "F", "F", "F", "F", "F", "F", "F", "F", "Pb", "Pb", "Pb", "Pb", "F", "F", "F", "F", "F", "F", "F", "F", "Pb", "Pb", "Pb", "Pb", "F", "F", "F", "F", "Ag", "Ag", "Ag", "Ag", "Ag", "Ag", "Ag", "Ag", "Ag", "Ag", "Ag", "Ag", "Ag", "Ag", "Ag", "Ag", "Ag", "Ag", "Ag", "Ag", "Ag", "Ag", "Ag", "Ag", "Ag", "Ag", "Ag", "Ag", "Ag", "Ag", "Ag", "Ag", "Ag", "Ag", "Ag", "Ag"], "positions_angstrom": [[4.164, 2.404, 5.5], [6.246, 6.011, 5.5], [8.329, 2.404, 5.5], [10.412, 6.011, 5.5], [2.078, 1.2, 6.155], [4.161, 4.807, 6.155], [6.244, 1.2, 6.155], [8.326, 4.807, 6.155], [12.495, 7.213, 7.05], [10.412, 3.606, 7.05], [8.33, 7.213, 7.05], [6.247, 3.606, 7.05], [2.081, 1.201, 8.611], [4.163, 4.808, 8.611], [6.246, 1.201, 8.611], [8.329, 4.808, 8.611], [0.0, 0.0, 9.525], [2.083, 3.607, 9.525], [4.165, 0.0, 9.525], [6.248, 3.607, 9.525], [4.166, 2.397, 10.45], [6.256, 6.016, 10.448], [8.332, 2.405, 10.445], [10.406, 6.016, 10.446], [12.491, 7.18, 12.069], [10.442, 3.63, 12.067], [8.335, 7.212, 12.094], [6.218, 3.626, 12.064], [4.163, 2.411, 12.95], [6.242, 6.009, 12.955], [8.328, 2.402, 12.927], [10.406, 6.011, 12.962], [2.059, 1.217, 13.639], [4.168, 4.811, 13.772], [6.275, 1.22, 13.659], [8.328, 4.777, 13.666], [9.813, 6.255, 16.349], [8.425, 3.856, 16.22], [11.198, 8.656, 16.21], [7.039, 6.255, 16.329], [5.65, 3.847, 16.302], [8.424, 8.653, 16.318], [12.59, 6.255, 16.264], [11.199, 3.847, 16.287], [13.982, 8.657, 16.199], [11.205, 7.063, 18.752], [9.809, 4.648, 18.758], [12.589, 9.462, 18.684], [8.423, 7.058, 18.783], [7.038, 4.649, 18.758], [9.816, 9.461, 18.754], [13.974, 7.063, 18.743], [12.588, 4.654, 18.759], [15.36, 9.462, 18.747], [12.587, 7.861, 21.204], [11.199, 5.456, 21.204], [9.81, 3.051, 21.204], [9.81, 7.861, 21.204], [8.422, 5.456, 21.204], [7.033, 3.051, 21.204], [7.033, 7.861, 21.204], [5.645, 5.456, 21.204], [4.256, 3.051, 21.204], [9.81, 6.258, 23.556], [8.422, 3.853, 23.556], [11.199, 8.663, 23.556], [7.033, 6.258, 23.556], [5.645, 3.853, 23.556], [8.422, 8.663, 23.556], [12.587, 6.258, 23.556], [11.199, 3.853, 23.556], [13.976, 8.663, 23.556]]}, "structure_relaxed_by_DFT": {"cell_angstrom": [[8.331, 0.0, 0.0], [4.165, 7.215, 0.0], [0.0, 0.0, 29.057]], "elements": ["F", "F", "F", "F", "Pb", "Pb", "Pb", "Pb", "F", "F", "F", "F", "F", "F", "F", "F", "Pb", "Pb", "Pb", "Pb", "F", "F", "F", "F", "F", "F", "F", "F", "Pb", "Pb", "Pb", "Pb", "F", "F", "F", "F", "Ag", "Ag", "Ag", "Ag", "Ag", "Ag", "Ag", "Ag", "Ag", "Ag", "Ag", "Ag", "Ag", "Ag", "Ag", "Ag", "Ag", "Ag", "Ag", "Ag", "Ag", "Ag", "Ag", "Ag", "Ag", "Ag", "Ag", "Ag", "Ag", "Ag", "Ag", "Ag", "Ag", "Ag", "Ag", "Ag"], "positions_angstrom": [[4.164, 2.404, 5.5], [6.246, 6.011, 5.5], [8.329, 2.404, 5.5], [10.412, 6.011, 5.5], [2.078, 1.2, 6.155], [4.161, 4.807, 6.155], [6.244, 1.2, 6.155], [8.326, 4.807, 6.155], [12.495, 7.213, 7.05], [10.412, 3.606, 7.05], [8.33, 7.213, 7.05], [6.247, 3.606, 7.05], [2.081, 1.201, 8.611], [4.163, 4.808, 8.611], [6.246, 1.201, 8.611], [8.329, 4.808, 8.611], [0.0, 0.0, 9.525], [2.083, 3.607, 9.525], [4.165, 0.0, 9.525], [6.248, 3.607, 9.525], [4.165, 2.4, 10.413], [6.25, 6.011, 10.412], [8.329, 2.404, 10.398], [10.409, 6.012, 10.412], [12.496, 7.185, 12.033], [10.44, 3.616, 12.035], [8.33, 7.216, 12.046], [6.224, 3.616, 12.036], [4.167, 2.404, 12.921], [6.249, 6.007, 12.92], [8.33, 2.404, 12.88], [10.414, 6.009, 12.921], [2.062, 1.209, 13.544], [4.166, 4.813, 13.631], [6.272, 1.211, 13.546], [8.332, 4.781, 13.545], [9.803, 6.258, 16.14], [8.414, 3.857, 16.039], [11.188, 8.66, 16.03], [7.026, 6.258, 16.134], [5.639, 3.85, 16.113], [8.414, 8.661, 16.132], [12.579, 6.257, 16.086], [11.189, 3.851, 16.103], [13.97, 8.66, 16.023], [11.199, 7.065, 18.511], [9.804, 4.652, 18.516], [12.584, 9.465, 18.458], [8.418, 7.06, 18.537], [7.033, 4.652, 18.518], [9.813, 9.464, 18.517], [13.969, 7.065, 18.508], [12.584, 4.657, 18.526], [15.355, 9.464, 18.513], [12.588, 7.863, 20.924], [11.199, 5.458, 20.924], [9.811, 3.053, 20.924], [9.811, 7.863, 20.924], [8.422, 5.458, 20.924], [7.034, 3.053, 20.924], [7.034, 7.863, 20.924], [5.646, 5.458, 20.924], [4.257, 3.053, 20.924], [9.811, 6.26, 23.276], [8.422, 3.855, 23.276], [11.199, 8.665, 23.276], [7.034, 6.26, 23.276], [5.646, 3.855, 23.276], [8.422, 8.665, 23.276], [12.588, 6.26, 23.276], [11.199, 3.855, 23.276], [13.976, 8.665, 23.276]]}, "run_times": ["search of a film's placings with PET-MAD (72 atoms): 30 s on 16 vCPUs (Intel Xeon).", "r²SCAN+rVV10 relaxation of a slab, 5 runs (36 to 72 atoms): 35 to 317 s each on 16 vCPUs (Intel Xeon).", "r²SCAN+rVV10 levels of a slab (72 atoms): 77 s on 16 vCPUs (Intel Xeon)."]}